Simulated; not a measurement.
{"formula": "TiV8Mo3", "space_group": "P3m1", "property": "orbital make-up of the electronic states", "method": {"name": "r²SCAN, with Löwdin's projections of the states", "program": "our DFT code", "known_error": "In our tests on 61 crystals, our DFT code and VASP agreed within 0.05 eV on a centre and 1 point on a share nine times in ten, but another choice of orbitals often changes a share by 10 to 60% of itself, and typically moves a centre by 0.1 eV, or by 0.3 for an early metal's d and 0.7 for a metal's p."}, "notes": ["Our DFT code projects the states on free atoms' orbitals, made orthogonal by Löwdin's method, and our own script averages over energy, so counts and shares are approximate.", "A shell's centre is the mean energy of the middle 80% of its filled states, over all its element's atoms, and its marks are the means around their 10% and 90% points. Its count includes its share of the bonds, so a formally empty shell has one too.", "Energies are from the Fermi level, and states are counted down to −17 eV. A shell may have gaps between its marks, so its centre is a mean and needn't be a level. Weight in a distant band can pull a mark far out, and the centre too.", "Densities of states are of both spins, and are converged to about 5%, except beside narrow peaks and in dips. Those at the Fermi level are averaged over about 0.1 eV, so beside a steep edge they take in its tail.", "The rest of the states lies in shells that aren't named, such as most elements' outer s, or in no orbital, as between the atoms. Most metals' empty p shells aren't projected on, so their neighbours' counts and shares take in part of that weight."], "values": {"filled_shells": {"Ti 3d": {"electrons_per_atom": 2.8, "centre_eV": -1.3, "lower_mark_eV": -3.2, "upper_mark_eV": -0.4}, "V 3d": {"electrons_per_atom": 4.0, "centre_eV": -1.6, "lower_mark_eV": -3.3, "upper_mark_eV": -0.5}, "Mo 4d": {"electrons_per_atom": 5.3, "centre_eV": -2.05, "lower_mark_eV": -3.6, "upper_mark_eV": -0.8}}, "states_at_the_fermi_level_per_eV_per_atom": 0.56, "mean_states_per_eV_per_atom_in_ranges_from_the_fermi_level": {"−1.5 to 0 eV": 1.45, "−0.3 to 0 eV": 0.62, "0 to 0.3 eV": 0.56, "0 to 1.5 eV": 1.07}, "shares_at_the_fermi_level_percent": {"V 3d": 69, "Mo 4d": 13, "Ti 3d": 4, "the rest": 14}, "states_at_the_fermi_level_per_eV_per_atom_of_its_element": {"Ti 3d": 0.28, "V 3d": 0.58, "Mo 4d": 0.29}}, "structure": {"cell": {"a": 4.972, "c": 7.989}, "sites": [["Ti", "1a", 0, 0, 0], ["V", "1b", "1/3", "2/3", 0.0629], ["V", "1b", "1/3", "2/3", 0.5631], ["V", "3d", 0.1639, 0.8361, 0.3149], ["V", "3d", 0.5027, 0.4973, 0.8113], ["Mo", "1a", 0, 0, 0.6231], ["Mo", "1c", "2/3", "1/3", 0.1226], ["Mo", "1c", "2/3", "1/3", 0.5027]], "relaxed_in": "r²SCAN", "starting_structure": "a calculated one from the Alexandria database"}, "ground_state": {"method": "r²SCAN", "program": "our DFT code", "energy_above_hull_meV_per_atom": 74, "magnetic_order": "none"}, "notes_on_the_results": {"notes": ["Within 1.5 eV of the Fermi level the density of states, per eV and atom and averaged over about 0.1 eV, is highest (1.96) at −1.05 eV. It stays above half of that from −2.23 to −0.33 eV, which reaches beyond those 1.5 eV. Within 1.5 eV of the Fermi level it is lowest (0.56) at +0.10 eV."]}, "run_times": {"this_property": ["Our DFT code, r²SCAN single point with density of states (12 atoms, 320 k-points, 2,025-point k-mesh for the density of states): 61 s on 16 vCPUs (Intel Xeon)."]}}